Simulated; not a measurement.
{"formula": "Bi3O2Se3", "space_group": "I4/mmm", "property": "surface energy and band edges", "of": {"face": "(0 0 1)", "termination": "Se, with Bi at 0.56 Å beneath it as cut"}, "method": {"name": "r²SCAN+rVV10 on a slab, with HSE06 for the band edges that are marked so", "program": "dft", "known_error": "In our tests on ten faces, ionisation energies were on average 0.4 eV off in HSE06 and 0.8 in r²SCAN, and up to 1.1 and 1.7 too low (MgO), and seven faces' affinities 0.3 and 0.4 eV off on average, and up to 0.9 and 1.2; the surface energy is untested."}, "notes": ["Layers, chains or molecules can stay where the learned potential left them, with forces under the limit, so the outer atoms' moves are unsure.", "The cut breaks only long contacts, 12.4 Bi–Se (3.47 Å) per nm², for the two new faces together.", "The slab is bare and stoichiometric. A learned potential (PET-OMat) chose its cut and starting positions, from which r²SCAN+rVV10 relaxed it, with its middle held. A reconstruction may have been missed.", "The remaining notes are on the crystal's structure and ground state.", "The ground state's two gaps alone don't show whether spin–orbit coupling has inverted the bands.", "Without spin–orbit coupling, the gap in r²SCAN+rVV10 of a compound of Pb, Bi or Po can be far wider than the real one, as it is in PbTe and Bi₂Te₃.", "With spin–orbit coupling a gap in r²SCAN+rVV10 is usually too narrow, unless the bands are inverted, so it needn't be nearer the real one than the gap without."], "caution": "Some of these results are doubtful; see the notes after them.", "values": {"surface_energy_J_per_m2": 0.28, "ionisation_energy_eV": 5.07, "electron_affinity_eV": 4.48, "ionisation_energy_hse06_eV": 5.32, "electron_affinity_hse06_eV": 4.43, "gap_at_face_eV": 0.59, "tensile_surface_stress_averaged_over_directions_N_per_m": 0.6, "outer_atoms_move_out_from_slab_middle_A": {"Se": 0.04}}, "structure": {"cell": {"a": 4.017, "c": 44.73}, "sites": [["Bi", "4e", 0, 0, 0.0579], ["Bi", "4e", 0, 0, 0.2049], ["Bi", "4e", 0, 0, 0.3869], ["O", "8g", 0, 0.5, 0.0856], ["Se", "4e", 0, 0, 0.146], ["Se", "4e", 0, 0, 0.2825], ["Se", "4e", 0, 0, 0.4738]], "relaxed_in": "r²SCAN+rVV10", "starting_structure": "a calculated one, made by putting other elements into a structure from the Materials Project or the Crystallography Open Database and relaxing it with the learned potential PET-OMat", "slab": {"atoms": 32, "thickness_A": 44.7, "surface_cell": {"a": 4.02, "b": 4.02, "gamma": 90.0}}}, "ground_state": {"method": "r²SCAN+rVV10", "program": "dft", "energy_above_hull_meV_per_atom": 39, "magnetic_order": "none"}, "notes_on_the_results": {"notes": ["The values leave out spin–orbit coupling, which takes the crystal's gap from 0.59 to 0.13 eV, and can move both band edges. If it inverts the bands, the real face may have states that cross the gap."]}, "run_times": {"this_property": ["The learned potential PET-OMat, first guess at the structure, which DFT may not use (16 atoms): 7 s on 4 vCPUs (AMD EPYC).", "The learned potential PET-OMat, screening and relaxations of candidate slabs, 3 runs (at most 128 atoms): from 68 s (1 face) to 8.9 min (14 faces) on 16 vCPUs (AMD EPYC), summing to 11 min.", "r²SCAN+rVV10 relaxation in a fixed cell, 2 runs (36 k-points, cell with vacuum): 20 s (16 atoms, 5 steps) and 2.0 min (32 atoms, 2 steps) on 4 vCPUs.", "r²SCAN+rVV10 relaxation in a fixed cell, 5 runs (cell with vacuum): from 37 s (48 atoms, 6 k-points, 8 steps) to 7.0 min (144 atoms, 6 k-points, 9 steps) on 16 vCPUs, summing to 14 min.", "r²SCAN+rVV10 single point, 5 runs: from 7 s (16 atoms, 16 k-points, cell with vacuum) to 97 s (16 atoms, 126 k-points) on 4 vCPUs, summing to 3.0 min.", "r²SCAN+rVV10 single point, 7 runs: from 25 s (16 atoms, 119 k-points) to 9.1 min (144 atoms, 28 k-points, cell with vacuum) on 16 vCPUs, summing to 19 min.", "r²SCAN+rVV10 single point with band energies, 2 runs (cell with vacuum): 17 s (32 atoms, 49 k-points, bands at 23 k-points) and 4.3 min (80 atoms, 14 k-points, bands at 14 k-points) on 16 vCPUs.", "r²SCAN+rVV10 single point with band energies (16 atoms, 49 k-points, bands at 1 k-point): 8 s on 4 vCPUs (AMD EPYC 9R45).", "HSE06 single point with band energies (16 atoms, 49 k-points, bands at 3 k-points): 37 s on 16 vCPUs (AMD EPYC).", "HSE06 single point, 2 runs (cell with vacuum): 22 s (16 atoms, 16 k-points) and 5.2 min (48 atoms, 4 k-points) on 16 vCPUs.", "Together these used 15 vCPU-hours.", "These runs were for 3 cuts of its faces together."]}}